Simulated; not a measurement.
{"formula": "Au4Zn3", "space_group": "I4/mmm", "property": "plasma frequency and Fermi velocity", "method": {"name": "r²SCAN", "program": "The DFT code and BoltzTraP2 26.3.1", "known_error": "In our tests on 28 metals, its plasma frequencies missed the measured ones by 13% in the median and were mostly too high, most of all in the magnets Fe and FeSn, at 1.7 and 2.6 times the measured."}, "notes": ["BoltzTraP2 interpolated the bands from 456 irreducible k-points. The sums over the Fermi surface are at 300 K, without spin–orbit coupling. The plasma frequency is Drude's, unscreened. All electrons are taken to have one mean free path λ, which isn't calculated. Correlations that make electrons heavier are left out."], "caution": "The crystal's structure or ground state is in some doubt; see the notes after the results.", "structure": {"cell": {"a": 3.398, "c": 19.732}, "sites": [["Au", "4e", 0, 0, 0.1547], ["Au", "4e", 0, 0, 0.4302], ["Zn", "2a", 0, 0, 0], ["Zn", "4e", 0, 0, 0.2884]], "relaxed_in": "r²SCAN", "starting_structure": "a calculated one from the Alexandria database"}, "values": {"plasma_frequency_eV": 7.56, "rms_fermi_velocity_1e5_m_per_s": 11.5, "resistivity_times_mean_free_path_1e-16_ohm_m2": 10.3, "lowest_plasma_frequency_eV": 6.93, "highest_plasma_frequency_eV": 7.85, "resistivity_times_mean_free_path_along_best_axis_1e-16_ohm_m2": 9.66, "resistivity_times_mean_free_path_along_worst_axis_1e-16_ohm_m2": 12.0}, "ground_state": {"method": "r²SCAN", "program": "dft", "energy_above_hull_meV_per_atom": 40, "magnetic_order": "none"}, "notes_on_the_results": {"notes": ["The plasma frequency is 7.85 eV in the ab plane and 6.93 along c, with a root mean square of 7.56. On their own k-mesh, these sums have 0.27 states per eV and atom at the Fermi level.", "The resistivity times λ is 9.66 × 10⁻¹⁶ Ω m² in the ab plane and 12.0 along c, with a harmonic mean of 10.3.", "The remaining notes are on the crystal's structure and ground state.", "Another structure of this formula, one from Alexandria in space group R-3, lies 25 meV per atom below the crystal."]}, "run_times": {"this_property": ["r²SCAN single point with band energies, 2 runs (7 atoms, 400 k-points): 8 s (bands at 72 k-points) and 14 s (bands at 198 k-points) on 4 vCPUs (Intel Xeon).", "r²SCAN single point with band energies, 3 runs (7 atoms, 400 k-points): from 10 s (bands at 456 k-points) to 11 s (bands at 320 k-points) on 16 vCPUs (Intel Xeon), summing to 32 s.", "BoltzTraP2, band interpolation and Boltzmann transport, 3 runs (7 atoms): from 7 s (4 bands, 72 irreducible k-points) to 12 s (5 bands, 456 irreducible k-points) on 4 vCPUs (AMD EPYC), summing to 26 s.", "Together these used 12 vCPU-minutes."]}}